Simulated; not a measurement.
{"material": "amorphous SiO₂/largely crystalline HfO₂ with an oxide layer of 50% Nb and 50% W", "family": "dipole layers between amorphous silica and largely crystalline hafnia", "design": {"dopant": "W", "codopant": "Nb", "share": 50}, "added_cations_1e14_per_cm2": {"Nb": 3.63, "W": 3.63}, "method": "Learned potentials made this structure. NEP89 quenched the two films, and PET-MAD relaxed them, and then, with every mass set to 25 u, melted the middle of the stack at 5000 K, held it at 3200 K for 4.5 ps, cooled it to 1400 K in 9 ps and then to 100 K, and relaxed it. r²SCAN at 500 eV (PAW, Γ point, dipole correction) then relaxed it for up to 12 steps, towards 0.12 eV/Å. Atoms tagged 0 stayed where the potentials put them, and those tagged 2 moved as one body. The undoped stacks' and crystalline oxides' values were calculated beforehand in the DFT code, with the same PAW files. A threshold shift is the vacuum step of a blank, which is the same stack with a layer of HfO₂, less this stack's.", "check_against_measurements": "This method missed its check: for six elements, differences between mean shifts were 0.32 V off, where 0.25 was allowed and predicting no change gives 0.44. That supports a large change's direction, and not its size. The other quantities are unchecked. No measured shift was compared for Nb. No measured shift was compared for W.", "limits": "There is no silicon channel, gate metal or fixed charge, and the layer was put at the interface by hand. The potentials have no explicit long-range electrostatics. PET-MAD's energies favour large dipoles more than r²SCAN's do, so it probably exaggerates differences between layers. The slab's free faces can set its gap. The melt's height is fixed by an assumed volume for each oxide, which the added thickness mostly repeats.", "note": "This is one small glass. Its step scatters from glass to glass by 0.6 to 1.2 V, depending on the layer, so only the mean of many is a prediction. A state's shares are as the DFT code divides it among the atoms, and another division would give other shares.", "zero_of_the_shifts": "The blank only adds HfO₂ to HfO₂, which should shift nothing, yet its vacuum step lies 0.26 ± 0.05 V from that of the stack with no layer, for an unknown cause. So the zero of these shifts is unsure by about that much, and those from the blank were mostly more negative than the measured ones. This layer's mean shift is negative from the blank and positive from the stack with no layer, so the calculation doesn't show which way it moves a threshold.", "threshold_shift_of_all_cells_V": {"mean": -0.251, "standard_error": 0.067, "cells": 125, "mean_from_the_stack_with_no_layer": 0.015}, "r2SCAN": {"vacuum_step_hafnia_less_silica_eV": -0.272, "slab_gap_eV": 2.139, "highest_filled_state_shares": {"O": 0.95, "Si": 0.0, "Hf": 0.05, "W": 0.0, "Nb": 0.0}, "lowest_empty_state_shares": {"O": 0.32, "Si": 0.02, "Hf": 0.0, "W": 0.05, "Nb": 0.6}, "threshold_shift_V": -1.569, "largest_force_left_eV_per_angstrom": 0.118, "dopants": {"Nb": {"effective_coordination_number": 4.53, "oxygen_bond_angstrom": 1.906, "share_of_its_oxygens_on_Si": 0.28, "share_of_its_oxygens_on_Hf": 0.5}, "W": {"effective_coordination_number": 4.54, "oxygen_bond_angstrom": 1.831, "share_of_its_oxygens_on_Si": 0.32, "share_of_its_oxygens_on_Hf": 0.47}}, "Si_O_Si_bridges": 40, "oxygens_on_one_Si": 16, "O_O_bonds": 0}, "structure_from_the_learned_potentials": {"cell_angstrom": [10.5, 10.5, 31.0], "elements": "O Si O Si O O Si Si O Si O Si O O O O Si O O O O Si Si O O O Si O O O O O Si O O O O Si O O O O Si O O Si Si Si O O O Si O O Si O O O O O O Si Si O O O O O Si Si Si Si O Hf O O Hf O O O Hf Hf O O O Hf O Hf O Hf O O Hf O O O O Hf O O O O O Hf Hf O O Hf Hf O O Hf Hf O Hf O O Hf O O O O O O O O Hf O Hf O Hf O O O O O O Hf O O O Hf Hf Hf O O O O O O O O O W O O Nb O O W O W Nb Nb W O O Nb O O O O O O", "tags": "001110000111110001010111100110010101011101101011111100110110000000000011112222222112121111212222121111112121222222222121111222211122121211112111111111111111111111111111111111", "positions_angstrom": [[10.264, 2.8, 5.756], [2.263, 7.018, 7.3], [3.334, 4.712, 12.894], [9.157, 10.038, 11.173], [4.089, 7.571, 10.962], [3.798, 2.827, 8.545], [10.419, 5.594, 7.796], [8.931, 3.667, 6.265], [3.517, 6.931, 6.297], [10.457, 5.0, 14.466], [4.45, 3.354, 10.879], [3.14, 2.736, 10.083], [7.231, 8.942, 15.998], [5.027, 10.31, 11.041], [2.628, 7.058, 8.881], [5.298, 7.05, 8.121], [6.586, 6.3, 8.713], [7.587, 1.292, 17.019], [7.691, 7.498, 8.778], [8.711, 6.44, 10.948], [1.378, 5.684, 7.117], [3.64, 1.191, 15.656], [4.994, 8.736, 11.602], [9.333, 2.435, 10.266], [5.692, 2.408, 13.5], [4.754, 1.205, 6.604], [3.985, 2.627, 6.941], [7.842, 0.114, 10.316], [7.439, 9.441, 18.776], [5.816, 10.239, 8.574], [1.142, 0.468, 6.386], [0.789, 6.088, 15.34], [9.658, 3.0, 8.826], [1.729, 2.672, 18.338], [2.437, 2.69, 6.392], [0.092, 0.326, 11.121], [10.167, 6.987, 8.572], [5.778, 4.246, 10.955], [2.006, 3.736, 10.758], [8.015, 1.621, 12.404], [7.506, 3.908, 5.478], [2.034, 8.999, 10.854], [6.354, 9.988, 10.088], [3.308, 9.922, 7.696], [8.652, 4.107, 12.202], [5.055, 7.336, 6.534], [7.062, 1.627, 13.724], [9.052, 7.409, 9.657], [6.098, 5.589, 10.095], [6.907, 3.172, 10.527], [9.558, 8.734, 10.318], [1.986, 4.824, 12.022], [1.452, 8.335, 6.792], [1.031, 9.946, 8.793], [2.559, 7.486, 10.464], [2.512, 1.212, 10.291], [5.306, 8.948, 6.31], [1.802, 6.311, 11.317], [6.46, 8.487, 10.852], [5.923, 6.235, 5.668], [10.247, 4.506, 8.978], [1.723, 9.815, 7.371], [6.281, 4.722, 6.24], [6.855, 5.044, 7.729], [4.933, 3.802, 6.312], [8.547, 2.899, 7.647], [9.44, 5.187, 6.574], [0.447, 2.175, 8.241], [0.943, 2.064, 6.671], [4.836, 10.209, 7.269], [1.452, 10.43, 10.284], [8.231, 2.806, 11.351], [0.668, 0.045, 21.925], [6.173, 10.144, 17.36], [0.684, 6.411, 25.458], [0.678, 8.853, 25.52], [9.433, 2.465, 25.097], [2.429, 6.46, 23.5], [4.179, 6.41, 25.457], [2.43, 1.213, 23.516], [2.429, 7.706, 25.089], [2.415, 6.309, 21.384], [4.87, 9.214, 18.794], [9.43, 9.185, 23.706], [5.025, 6.374, 17.59], [5.932, 2.465, 25.097], [2.367, 0.287, 19.399], [5.927, 10.013, 20.728], [7.698, 5.325, 21.807], [9.892, 7.174, 21.563], [5.927, 6.464, 23.499], [9.639, 8.534, 14.976], [0.682, 5.048, 23.981], [2.43, 3.931, 23.7], [7.681, 8.853, 25.522], [0.681, 3.61, 25.516], [4.04, 6.771, 14.815], [9.43, 7.709, 25.09], [4.179, 10.387, 21.751], [4.213, 5.366, 21.905], [4.532, 3.541, 18.096], [6.126, 4.901, 12.48], [7.906, 2.517, 14.8], [9.361, 0.932, 21.254], [4.18, 10.3, 23.998], [9.873, 0.372, 19.36], [9.433, 6.461, 23.503], [9.23, 8.724, 18.931], [7.682, 10.301, 24.0], [5.932, 3.936, 23.702], [7.682, 1.168, 25.474], [2.431, 2.463, 25.098], [0.68, 10.3, 23.998], [9.434, 3.931, 23.698], [7.684, 5.047, 23.979], [0.684, 1.166, 25.474], [4.178, 8.851, 25.518], [8.385, 4.514, 20.011], [4.182, 1.165, 25.473], [0.751, 2.402, 21.118], [6.211, 8.078, 21.022], [7.547, 0.131, 21.759], [8.525, 2.697, 20.711], [5.932, 9.189, 23.71], [7.684, 3.61, 25.512], [5.931, 1.217, 23.516], [5.93, 7.707, 25.089], [3.749, 0.044, 14.574], [0.861, 0.642, 18.016], [2.345, 5.06, 19.772], [4.18, 5.047, 23.981], [2.429, 9.186, 23.707], [9.128, 6.566, 19.867], [9.431, 1.212, 23.517], [9.278, 8.93, 20.887], [7.679, 6.413, 25.452], [9.174, 5.883, 13.888], [2.407, 0.899, 21.389], [5.558, 0.963, 19.279], [3.829, 7.142, 20.022], [4.18, 3.608, 25.514], [4.662, 3.985, 14.16], [3.819, 1.666, 18.608], [5.917, 6.214, 21.296], [4.555, 8.845, 16.437], [10.11, 1.855, 16.923], [7.845, 3.918, 17.722], [10.272, 4.168, 19.24], [7.004, 0.103, 14.224], [0.777, 4.551, 13.121], [1.998, 8.552, 14.996], [9.801, 3.954, 15.504], [1.201, 7.813, 21.141], [8.031, 8.952, 14.346], [5.856, 4.49, 15.759], [9.664, 7.18, 17.41], [5.83, 4.664, 17.624], [4.918, 1.155, 16.729], [2.526, 0.884, 16.823], [8.606, 2.685, 16.498], [3.504, 2.712, 15.103], [1.347, 3.578, 19.831], [7.939, 5.826, 12.525], [0.556, 7.675, 16.376], [3.772, 8.506, 14.792], [7.294, 7.508, 13.535], [0.659, 5.318, 21.826], [3.889, 7.7, 18.277], [8.783, 9.579, 12.68], [4.765, 8.694, 13.179], [2.135, 7.569, 17.566], [0.168, 9.405, 17.416], [3.194, 2.519, 20.422], [6.469, 5.161, 19.521]]}, "structure_after_r2SCAN": {"cell_angstrom": [10.5, 10.5, 31.0], "elements": "O Si O Si O O Si Si O Si O Si O O O O Si O O O O Si Si O O O Si O O O O O Si O O O O Si O O O O Si O O Si Si Si O O O Si O O Si O O O O O O Si Si O O O O O Si Si Si Si O Hf O O Hf O O O Hf Hf O O O Hf O Hf O Hf O O Hf O O O O Hf O O O O O Hf Hf O O Hf Hf O O Hf Hf O Hf O O Hf O O O O O O O O Hf O Hf O Hf O O O O O O Hf O O O Hf Hf Hf O O O O O O O O O W O O Nb O O W O W Nb Nb W O O Nb O O O O O O", "tags": "001110000111110001010111100110010101011101101011111100110110000000000011112222222112121111212222121111112121222222222121111222211122121211112111111111111111111111111111111111", "positions_angstrom": [[10.264, 2.8, 5.756], [2.263, 7.018, 7.3], [3.565, 4.756, 12.828], [9.196, 10.085, 11.13], [4.168, 7.656, 10.896], [3.798, 2.827, 8.545], [10.419, 5.594, 7.796], [8.931, 3.667, 6.265], [3.517, 6.931, 6.297], [10.744, 5.069, 14.422], [4.593, 3.271, 10.87], [3.235, 2.718, 10.099], [7.65, 8.903, 16.046], [5.123, 10.355, 11.051], [2.628, 7.058, 8.881], [5.298, 7.05, 8.121], [6.586, 6.3, 8.713], [8.0, 1.329, 17.002], [7.691, 7.498, 8.778], [8.763, 6.449, 10.94], [1.378, 5.684, 7.117], [4.008, 1.197, 15.503], [5.125, 8.764, 11.546], [9.418, 2.447, 10.279], [5.988, 2.472, 13.552], [4.754, 1.205, 6.604], [3.985, 2.627, 6.941], [7.898, 0.196, 10.265], [7.823, 9.558, 18.735], [5.816, 10.239, 8.574], [1.142, 0.468, 6.386], [1.135, 6.146, 15.237], [9.658, 3.0, 8.826], [2.16, 2.714, 18.176], [2.437, 2.69, 6.392], [0.144, 0.342, 11.11], [10.167, 6.987, 8.572], [5.872, 4.247, 10.976], [2.154, 3.766, 10.746], [8.19, 1.585, 12.398], [7.506, 3.908, 5.478], [2.068, 9.011, 10.843], [6.424, 10.05, 10.062], [3.308, 9.922, 7.696], [8.802, 4.1, 12.278], [5.055, 7.336, 6.534], [7.319, 1.628, 13.781], [9.056, 7.433, 9.648], [6.077, 5.58, 10.076], [7.047, 3.22, 10.571], [9.554, 8.784, 10.249], [2.187, 4.845, 12.008], [1.452, 8.335, 6.792], [1.031, 9.946, 8.793], [2.627, 7.518, 10.454], [2.569, 1.208, 10.288], [5.306, 8.948, 6.31], [1.94, 6.335, 11.338], [6.567, 8.538, 10.773], [5.923, 6.235, 5.668], [10.247, 4.506, 8.978], [1.723, 9.815, 7.371], [6.281, 4.722, 6.24], [6.855, 5.044, 7.729], [4.933, 3.802, 6.312], [8.547, 2.899, 7.647], [9.44, 5.187, 6.574], [0.447, 2.175, 8.241], [0.943, 2.064, 6.671], [4.836, 10.209, 7.269], [1.494, 10.441, 10.273], [8.358, 2.825, 11.401], [1.174, 0.098, 21.748], [6.57, 10.236, 17.257], [1.205, 6.471, 25.285], [1.2, 8.913, 25.346], [9.954, 2.525, 24.924], [2.95, 6.52, 23.326], [4.7, 6.47, 25.283], [2.952, 1.273, 23.342], [2.95, 7.766, 24.915], [2.913, 6.336, 21.213], [5.262, 9.306, 18.648], [9.951, 9.245, 23.533], [5.425, 6.453, 17.471], [6.453, 2.525, 24.924], [2.811, 0.344, 19.251], [6.449, 10.1, 20.569], [8.211, 5.408, 21.625], [10.372, 7.168, 21.363], [6.448, 6.524, 23.325], [9.964, 8.564, 14.83], [1.204, 5.108, 23.808], [2.951, 3.991, 23.527], [8.202, 8.913, 25.348], [1.202, 3.67, 25.342], [4.312, 6.746, 14.764], [9.951, 7.769, 24.916], [4.681, 10.465, 21.58], [4.72, 5.41, 21.734], [4.94, 3.615, 17.94], [6.276, 4.934, 12.472], [8.271, 2.517, 14.764], [9.87, 1.052, 21.128], [4.702, 10.36, 23.824], [10.301, 0.401, 19.229], [9.954, 6.521, 23.329], [9.62, 8.818, 18.799], [8.203, 10.361, 23.826], [6.453, 3.996, 23.529], [8.203, 1.228, 25.301], [2.952, 2.523, 24.924], [1.202, 10.36, 23.825], [9.955, 3.991, 23.525], [8.205, 5.107, 23.806], [1.205, 1.226, 25.301], [4.7, 8.911, 25.344], [8.82, 4.576, 19.808], [4.703, 1.225, 25.3], [1.227, 2.464, 20.96], [6.666, 8.167, 20.867], [8.075, 0.204, 21.589], [9.013, 2.781, 20.55], [6.453, 9.249, 23.537], [8.205, 3.67, 25.339], [6.452, 1.277, 23.342], [6.451, 7.767, 24.915], [4.096, 0.043, 14.418], [1.287, 0.696, 17.895], [2.829, 5.114, 19.565], [4.701, 5.107, 23.807], [2.951, 9.246, 23.533], [9.596, 6.57, 19.668], [9.953, 1.272, 23.343], [9.737, 8.914, 20.733], [8.2, 6.473, 25.279], [9.479, 5.952, 13.823], [2.911, 0.966, 21.234], [5.993, 1.036, 19.084], [4.316, 7.217, 19.907], [4.701, 3.668, 25.34], [4.909, 4.075, 14.143], [4.241, 1.723, 18.439], [6.405, 6.299, 21.155], [4.932, 8.877, 16.303], [10.531, 1.883, 16.77], [8.232, 3.964, 17.634], [10.728, 4.212, 19.055], [7.266, 0.123, 14.351], [1.008, 4.519, 13.098], [2.314, 8.606, 14.885], [10.103, 4.046, 15.478], [1.679, 7.817, 20.949], [8.312, 8.937, 14.349], [6.221, 4.574, 15.635], [10.022, 7.267, 17.278], [6.238, 4.747, 17.508], [5.326, 1.212, 16.528], [2.945, 0.858, 16.696], [9.006, 2.711, 16.435], [3.779, 2.735, 15.01], [1.801, 3.65, 19.669], [8.125, 5.842, 12.58], [0.954, 7.734, 16.299], [4.087, 8.498, 14.721], [7.51, 7.457, 13.631], [1.177, 5.311, 21.634], [4.299, 7.776, 18.172], [8.838, 9.566, 12.615], [5.084, 8.616, 13.12], [2.525, 7.615, 17.473], [0.569, 9.483, 17.236], [3.658, 2.588, 20.241], [6.884, 5.244, 19.382]]}, "run_times": ["melt and quench of 2 cells with the learned potential PET-MAD, 64 runs (174 atoms): 2,181 to 5,642 s each on 4 vCPUs (AMD EPYC, Intel Xeon).", "r²SCAN relaxation, 128 runs (174 atoms): 111 to 949 s each on 16 vCPUs (AMD EPYC, Intel Xeon).", "HSE06 single point, 4 runs (174 atoms): 442 to 530 s each on 16 vCPUs (AMD EPYC)."]}